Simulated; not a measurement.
{"formula": "Cs2KNp2S7", "space_group": "I4/mmm", "property": "relaxed structure and formation energy", "method": {"name": "r²SCAN+rVV10", "program": "dft", "known_error": "On compounds of Pa to Cm in our tests, with or without rVV10, it missed over 50 measured formation enthalpies by 0.07 to 0.08 eV per atom and 147 volumes by 2.2% on average."}, "notes": ["A learned potential took the relaxation's first steps, and DFT finished it. No distortion of lower symmetry was looked for, except any that an order of spins or orbitals brings, so the crystal may be unstable against one.", "The values with spin–orbit coupling rest on a further run, with no atom moved and the spins started along c. All the others leave it out. With Pa to Cm we haven't tested the coupling's effect on the formation energy against measurement, and it can differ much between functionals and between programs.", "The hull is built from a list of measured and predicted phases of these elements, in the same method. Most of those were relaxed by a learned potential and then loosely by DFT, which in a few left the potential's cell as it was.", "In our tests the cohesive energies of Th to Cm missed by up to 1 eV per atom.", "The states at the Fermi level are averaged over about 0.1 eV.", "A label such as S1 counts that element's sites, in the structure's order.", "The formation energy is relative to bcc Cs, bcc K, α-Np and orthorhombic S₈.", "Our list of phases has no other structure of this formula, so none was compared.", "A partly filled 5f shell has several states in r²SCAN, and a calculation can end in one that is up to 0.1 eV per atom above the lowest, with another gap and another ranking of the magnetic orders.", "The moments on neptunium are the spins alone, without the orbital moment, which opposes the spin and is usually as large or larger. The real moments on neptunium, and their order, may be quite different, or they may vanish.", "Neptunium has no stable isotope, so this crystal is radioactive.", "r²SCAN puts the filled 5f levels of neptunium too high and the empty ones too low, which can close a gap.", "r²SCAN+rVV10 can give a metal moments that are too large, or that the real one lacks, and can choose the wrong order."], "caution": "Some of these results are doubtful; see the notes after them.", "values": {"formation_energy_eV_per_atom": -1.439, "energy_above_hull_meV_per_atom": 118, "cohesive_energy_eV_per_atom": 4.26, "band_gap_eV": 0.0, "states_at_fermi_level_per_eV_per_atom": 0.18, "unenhanced_sommerfeld_coefficient_mJ_per_K2_per_mol_of_atoms": 0.42, "density_g_per_cm3": 4.57, "volume_Å3_per_atom": 30.39, "magnetic_order": "antiferromagnetic", "kind_of_order_is_decided_in_this_method": true, "net_moment_μB_per_formula_unit": 0.0, "formation_energy_with_spin_orbit_eV_per_atom": -1.46, "band_gap_with_spin_orbit_eV": 0.0, "states_at_fermi_level_with_spin_orbit_per_eV_per_atom": 0.25, "dimensions_of_bonding": 3, "is_polar": false, "nearest_neighbours_Å": {"Np–S": 2.45, "Cs–S": 3.56, "K–S": 3.59}, "neighbours": {"Cs": "9 S (1 at 3.56, 4 at 3.65 and 4 at 3.66 Å)", "K": "12 S (8 at 3.59 and 4 at 3.66 Å) [KS₁₂ cuboctahedron]", "Np": "6 S (1 at 2.45, 1 at 2.56 and 4 at 2.59 Å) [NpS₆ octahedron]", "S1": "2 Np at 2.56 Å (180° apart) and 4 K at 3.66 Å", "S2": "1 Np at 2.45 Å and 5 Cs (1 at 3.56 and 4 at 3.66 Å)", "S3": "2 Np at 2.59 Å (177° apart), 2 K at 3.59 Å and 2 Cs at 3.65 Å"}, "lowest_mixture_of_other_formulas": [{"formula": "Cs2S3", "space_group": "Cmc2_1", "share_of_atoms": 0.417, "formation_energy_eV_per_atom": -1.021, "structure_is_from": "the Materials Project"}, {"formula": "Np3S5", "space_group": "Pnma", "share_of_atoms": 0.333, "formation_energy_eV_per_atom": -2.07, "structure_is_from": "the Materials Project"}, {"formula": "K2NpS3", "space_group": "C2/m", "share_of_atoms": 0.25, "formation_energy_eV_per_atom": -1.769, "structure_is_from": "Alexandria"}], "energy_above_that_mixture_meV_per_atom": 118}, "structure": {"cell": {"a": 5.173, "c": 27.264}, "sites": [["Cs", "4e", 0, 0, 0.1855], ["K", "2a", 0, 0, 0], ["Np", "4e", 0, 0, 0.4061], ["S", "2b", 0, 0, 0.5], ["S", "4e", 0, 0, 0.3163], ["S", "8g", 0, 0.5, 0.0911]], "relaxed_in": "r²SCAN+rVV10", "before_relaxation": {"source": "a calculated one from the Alexandria database", "space_group": "I4/mmm", "cell": {"a": 5.195, "c": 27.867}, "sites": [["Cs", "4e", 0, 0, 0.1858], ["K", "2a", 0, 0, 0], ["Np", "4e", 0, 0, 0.4073], ["S", "2b", 0, 0, 0.5], ["S", "4e", 0, 0, 0.3189], ["S", "8g", 0, 0.5, 0.0906]]}}, "notes_on_the_results": {"notes": ["Through its 6 S, Np shares corners with 5 Np (Np–S–Np 177 to 180°). That count leaves out Cs and K.", "The starting structure's symmetry leaves electrons in a partly filled degenerate level, so strains that split it were tried too, and led to this state.", "Spin–orbit coupling, which the search of orders leaves out, splits an f shell's levels by itself, so the real crystal may gain nothing by distorting."]}, "run_times": {"relaxation_and_ground_state": ["The learned potential PET-OMat, first guess at the structure, which DFT may not use (12 atoms): 9 s on 4 vCPUs (AMD EPYC).", "r²SCAN+rVV10 single point, 5 runs (12 atoms): from 50 s (128 k-points, light settings) to 2.0 min (64 k-points, spin-polarised, light settings) on 4 vCPUs (Intel Xeon), summing to 6.5 min.", "r²SCAN+rVV10 single point, 33 runs (spin-polarised): from 17 s to 4.5 min (both of those: 24 atoms, 64 k-points, light settings) on 16 vCPUs, summing to 42 min.", "r²SCAN+rVV10 single point (24 atoms, 120 k-points, spin-polarised, light settings): 3.9 min on 32 vCPUs (Intel Xeon).", "r²SCAN+rVV10 relaxation, 9 runs (spin-polarised): from 84 s (12 atoms, 100 k-points, 7 steps) to 6.0 min (24 atoms, 196 k-points, 4 steps) on 16 vCPUs, summing to 28 min.", "r²SCAN+rVV10 single point with band energies (12 atoms, 240 k-points, bands at 120 k-points, spin-polarised): 2.5 min on 16 vCPUs (AMD EPYC).", "r²SCAN+rVV10 single point with density of states (12 atoms, 64 k-points, 512-point k-mesh for the density of states, spin-polarised): 73 s on 16 vCPUs (AMD EPYC).", "r²SCAN+rVV10+SOC single point with density of states (12 atoms, 64 k-points, 512-point k-mesh for the density of states): 8.0 min on 16 vCPUs (Intel Xeon).", "Together these used 24 vCPU-hours."]}}